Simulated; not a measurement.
{"formula": "AgBi3O4Cl2", "space_group": "Amm2", "property": "effective masses", "method": {"name": "r²SCAN without spin–orbit coupling or phonons, as the bare bands' conductivity masses, averaged over each edge's carriers at 300 K", "program": "The DFT code and BoltzTraP2 26.3.1"}, "notes": ["A carrier's mass is the harmonic mean over directions.", "The distance to the next band is the least at one k-point, among the states within 0.1 eV of the edge.", "Spin–orbit coupling on its heavy atoms can change the masses markedly.", "Values are capped at 50 mₑ. A heavier mass is only rough, and the interpolation's noise can make it far too light.", "Coordinates of k are in the reciprocal axes of the conventional cell.", "The remaining notes are on the crystal's structure and ground state.", "r²SCAN puts Cu's and Ag's filled d levels too high, so such a compound's gap is typically 0.8 to 1.5 eV too narrow, and can close.", "With spin–orbit coupling a gap in r²SCAN is usually too narrow, so it needn't be nearer the real one than the gap without."], "caution": "Some of these results are doubtful; see the notes after them.", "values": {"electron_mass_mₑ": 0.51, "electron_masses_by_direction_mₑ": {"along b": 0.35, "along a": 0.36, "along c": 4.9}, "electron_density_of_states_mass_mₑ": 0.8, "effective_density_of_conduction_states_at_300_K_per_cm3": 1.8e+19, "conduction_bottom_at": "zone-boundary point k = (0, 0, 1)", "distance_to_the_next_conduction_band_eV": 1.07, "hole_mass_mₑ": 4.9, "hole_masses_by_direction_mₑ": {"along a": 2.5, "along b": 5.1, "along c": "over 50"}, "hole_density_of_states_mass_mₑ": 7.2, "effective_density_of_valence_states_at_300_K_per_cm3": 4.9e+20, "valence_top_at": "Γ", "distance_to_the_next_valence_band_eV": 0.21}, "structure": {"cell": {"a": 5.5, "b": 5.517, "c": 12.144}, "sites": [["Ag", "2a", 0, 0, 0], ["Bi", "2a", 0, 0, 0.2879], ["Bi", "2b", 0.5, 0, 0.4754], ["Bi", "2b", 0.5, 0, 0.79], ["O", "8f", 0.2574, 0.2415, 0.379], ["Cl", "2a", 0, 0, 0.6346], ["Cl", "2b", 0.5, 0, 0.123]], "relaxed_in": "r²SCAN", "starting_structure": "a calculated one, made by putting other elements into a structure from the Materials Project or the Crystallography Open Database and relaxing it with the learned potential PET-OMat"}, "ground_state": {"method": "r²SCAN", "program": "dft", "energy_above_hull_meV_per_atom": 7, "magnetic_order": "none"}, "notes_on_the_results": {"notes": ["Holes, whose edge lies at Γ: 2.47 mₑ along a, 5.14 along b and 120 along c, with a harmonic mean of 4.93. Their density-of-states mass, with all bands and valleys, is 7.25 mₑ. At the edge's own wavevector, the next band lies 0.41 eV lower. Among the states within 0.1 eV of the edge, that vertical distance falls to about 0.21 eV.", "With spin–orbit coupling the valence top is at a point near k = (0, 0.13, 0.17), so the holes' masses may differ from these.", "The remaining notes are on the crystal's structure and ground state.", "Another structure of this formula, one built by analogy with a form of LiBi₃O₄Cl₂, in space group Cmcm, lies 6 meV per atom below the crystal."], "on_the_method": {"known_error": "We have no test on bands as narrow as its holes', whose masses depend strongly on the functional, and whose real carriers often hop as small polarons."}}, "run_times": {"this_property": ["r²SCAN single point with band energies (10 atoms, 48 k-points, bands at 62 k-points): 16 s on 4 vCPUs (Intel Xeon).", "r²SCAN single point with band energies, 5 runs (10 atoms, 48 k-points): from 14 s (bands at 223 k-points) to 34 s (bands at 320 k-points) on 16 vCPUs (Intel Xeon), summing to 2.1 min.", "BoltzTraP2, band interpolation and Boltzmann transport (10 atoms, 4 bands, 734 irreducible k-points): 25 s on 4 vCPUs (AMD EPYC).", "Together these used 36 vCPU-minutes."]}}